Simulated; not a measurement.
{"formula": "Ag2TeSeS2", "space_group": "Cc", "property": "surface energy and band edges", "of": {"face": "(0 0 1)", "terminations": ["half a plane of S, with Se at 0.21 Å, S at 0.41 Å and Ag2Te at 1.39 Å beneath it as cut", "half a plane of S, with Ag2Te at 2.09 Å beneath it as cut"]}, "method": {"name": "r²SCAN+rVV10 on a slab", "program": "dft"}, "notes": ["The cut leaves half of one plane on each side, and a face that ends in a whole plane can have very different values.", "The cut breaks 3.7 Ag–S (2.57 to 2.75 Å), 2.5 Ag–Se (2.66 Å) and 1.2 Te–S (2.40 Å) bonds per nm², for the two new faces together.", "The slab's two sides differ, so its energy and stress are their means, and any pair of numbers is in the order of the terminations.", "The slab is bare and stoichiometric. A learned potential (PET-OMat) chose its cut.", "The values leave out spin–orbit coupling.", "The remaining notes are on the crystal's structure and ground state.", "r²SCAN+rVV10 puts Cu's and Ag's filled d levels too high, so such a compound's gap is typically 0.6 to 1.1 eV too narrow, and can close."], "caution": "Some of these results are doubtful; see the notes after them.", "values": {"mean_surface_energy_J_per_m2": null, "ionisation_energy_eV": null, "electron_affinity_eV": null}, "structure": {"cell": {"a": 6.914, "b": 11.698, "c": 7.615, "beta": 113.77}, "sites": [["Ag", "4a", 0, 0.0663, 0], ["Ag", "4a", 0.0066, 0.2803, 0.4953], ["Te", "4a", 0.0223, 0.4003, 0.9991], ["Se", "4a", 0.2694, 0.116, 0.6681], ["S", "4a", 0.2272, 0.2358, 0.1386], ["S", "4a", 0.2601, 0.4576, 0.698]], "relaxed_in": "r²SCAN+rVV10", "starting_structure": "a calculated one from the Open Quantum Materials Database", "slab": {"atoms": 72, "thickness_A": 20.9, "surface_cell": {"a": 6.79, "b": 11.91, "gamma": 91.2}}}, "ground_state": {"method": "r²SCAN+rVV10", "program": "dft", "energy_above_hull_meV_per_atom": 4, "magnetic_order": "none"}, "notes_on_the_results": {"notes": ["As cut, the slab has an electric field inside, from a polar cut or from charge that passes between its sides, and it wasn't relaxed. Another termination of this face needn't have one. Such a field tilts a slab's levels, and makes its energy depend on its thickness. So its figures are unreliable, and none is given as a value."], "on_the_method": {"known_error": "None applies, since it gives no value."}}, "run_times": {"this_property": ["The learned potential PET-OMat, first guess at the structure, which DFT may not use (12 atoms): 11 s on 4 vCPUs (Intel Xeon).", "The learned potential PET-OMat, screening and relaxations of candidate slabs, 5 runs (at most 128 atoms): from 63 s (1 face) to 6.3 min (15 faces) on 16 vCPUs (AMD EPYC), summing to 13 min.", "r²SCAN+rVV10 single point, 27 runs: from 13 s (36 atoms, 9 k-points, cell with vacuum) to 7.7 min (120 atoms, 24 k-points, cell with vacuum) on 16 vCPUs (AMD EPYC), summing to 39 min.", "r²SCAN+rVV10 single point, 9 runs: from 16 s (12 atoms, 36 k-points) to 41 s (24 atoms, 9 k-points, cell with vacuum) on 4 vCPUs, summing to 4.3 min.", "r²SCAN+rVV10 relaxation in a fixed cell, 6 runs (cell with vacuum): from 30 s (36 atoms, 9 k-points, 7 steps) to 3.0 min (72 atoms, 6 k-points, 7 steps) on 16 vCPUs (AMD EPYC), summing to 6.1 min.", "r²SCAN+rVV10 single point with band energies, 3 runs (cell with vacuum): from 39 s (36 atoms, 9 k-points, bands at 20 k-points) to 2.8 min (72 atoms, 6 k-points, bands at 17 k-points) on 16 vCPUs (AMD EPYC), summing to 4.4 min.", "r²SCAN+rVV10 single point with band energies, 2 runs (12 atoms, bands at 1 k-point): 12 s (3×3×3 k-mesh) and 21 s (63 k-points) on 4 vCPUs (Intel Xeon).", "HSE06 single point with band energies (12 atoms, 63 k-points, bands at 4 k-points): 42 s on 16 vCPUs (AMD EPYC).", "HSE06 single point, 3 runs (cell with vacuum): from 37 s (24 atoms, 4 k-points) to 81 s (48 atoms, 2 k-points) on 16 vCPUs (AMD EPYC), summing to 2.6 min.", "Together these used 18 vCPU-hours.", "These runs were for 10 cuts of its faces together."]}}